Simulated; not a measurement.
{"formula": "Ba5PtSe4", "space_group": "I4/mmm", "property": "orbital make-up of the electronic states", "method": {"name": "r²SCAN+rVV10, with Löwdin's projections of the states", "program": "our DFT code", "known_error": "In our tests on 61 crystals, our DFT code and VASP agreed within 0.05 eV on a centre and 1 point on a share nine times in ten, but another choice of orbitals often changes a share by 10 to 60% of itself, and typically moves a centre by 0.1 eV, or by 0.3 for an early metal's d and 0.7 for a metal's p."}, "notes": ["Our DFT code projects the states on free atoms' orbitals, made orthogonal by Löwdin's method, and our own script averages over energy, so counts and shares are approximate.", "A shell's centre is the mean energy of the middle 80% of its filled states, over all its element's atoms, and its marks are the means around their 10% and 90% points. Its count includes its share of the bonds, so a formally empty shell has one too.", "Energies are from the valence-band top, and states are counted down to −12 eV, or −17 for Ba 5p and Se 4p. A shell may have gaps between its marks, so its centre is a mean and needn't be a level. Weight in a distant band can pull a mark far out, and the centre too.", "The shares of the highest filled and the lowest empty state are means over any states that are degenerate with them. Those within 0.3 eV can differ, since a flatter band nearby can outweigh that state.", "The rest of the states lies in shells that aren't named, such as most elements' outer s, or in no orbital, as between the atoms. Most metals' empty p shells aren't projected on, so their neighbours' counts and shares take in part of that weight.", "The empty d shell of Ba is projected on for the shares, and not for the counts.", "The d shell of Ba is wide enough to take in part of the neighbours' states, so its weight in the filled states can be too high.", "These states are calculated without spin–orbit coupling, which would split Ba 5p, Pt 5d and Se 4p.", "The remaining notes are on the crystal's structure and ground state.", "The gap in r²SCAN+rVV10 is typically 20 to 30% too narrow, by our tests.", "With spin–orbit coupling a gap in r²SCAN+rVV10 is usually too narrow, so it needn't be nearer the real one than the gap without."], "structure": {"cell": {"a": 4.64, "c": 32.767}, "sites": [["Ba", "2a", 0, 0, 0], ["Ba", "4e", 0, 0, 0.1997], ["Ba", "4e", 0, 0, 0.4022], ["Pt", "2b", 0, 0, 0.5], ["Se", "4e", 0, 0, 0.0994], ["Se", "4e", 0, 0, 0.3009]], "relaxed_in": "r²SCAN+rVV10", "starting_structure": "a calculated one from the Alexandria database"}, "values": {"filled_shells": {"Ba 5p": {"electrons_per_atom": 6.0, "centre_eV": -11.9, "lower_mark_eV": -12.4, "upper_mark_eV": -11.0}, "Pt 5d": {"electrons_per_atom": 9.7, "centre_eV": -0.6, "lower_mark_eV": -1.0, "upper_mark_eV": -0.3}, "Se 4p": {"electrons_per_atom": 5.5, "centre_eV": -0.85, "lower_mark_eV": -1.6, "upper_mark_eV": -0.3}}, "shares_within_0.3_eV_of_the_valence_band_top_percent": {"Se 4p": 55, "Pt 5d": 30, "Ba 5d": 5, "the rest": 10}, "shares_within_0.3_eV_of_the_conduction_band_bottom_percent": {"Ba 5d": 63, "Se 4p": 4, "Pt 5d": 2, "the rest": 31}, "shares_of_the_highest_filled_state_percent": {"Se 4p": 92, "Pt 5d": 4, "Ba 5d": 1, "the rest": 3}, "shares_of_the_lowest_empty_state_percent": {"Ba 5d": 64, "Se 4p": 5, "the rest": 31}}, "ground_state": {"method": "r²SCAN+rVV10", "program": "our DFT code", "energy_above_hull_meV_per_atom": 42, "magnetic_order": "none"}, "notes_on_the_results": {"notes": ["The highest energy at which Ba 5p holds most of the states is −11.65 eV, and the next band begins 0.55 eV above that."]}, "run_times": {"this_property": ["Our DFT code, r²SCAN+rVV10 single point with density of states, 2 runs (10 atoms, 6×6×6 k-mesh, 12×12×12 k-mesh for the density of states): 29 to 38 s each on 16 vCPUs (AMD EPYC).", "Of these, the runs added for the analysis of the shells (methods run: r²SCAN+rVV10) used 10 vCPU-minutes.", "Of these, the runs added for the analysis of the band edges (methods run: r²SCAN+rVV10) used 7.7 vCPU-minutes.", "A calculation may also rest on runs that weren't added for it."]}}